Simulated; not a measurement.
{"formula": "Ga2V3O8", "space_group": "C2/c", "property": "Bader charges", "method": {"name": "r²SCAN+U (U = 1 eV on V), with Bader's analysis of the density", "program": "our DFT code", "known_error": "In our tests on over 100 crystals, our DFT code's and VASP's mean charges of an element differed by 0.01 e in the median, and by about 0.3 e at most, in perchlorates, where our DFT code's match a calculation with all the electrons."}, "notes": ["Sites are numbered by element in the order of the structure's list, and are given only where an element's atoms differ by 0.05 e or more.", "A Bader charge is not an oxidation state: in a salt it's usually smaller, and in an alloy it also counts how the atoms share the space.", "Our own script averages the atoms' charges, and gives any maximum of the density on a bond between two like atoms of a non-metal or metalloid to those atoms.", "The remaining notes are on the crystal's structure and ground state.", "In our tests on oxides, the gap in r²SCAN with a U missed measured ones by 0.5 eV on average, and was about as often too wide as too narrow.", "r²SCAN+U can choose the wrong magnetic order, or give one to a crystal that really has none.", "With a U, an order of the d orbitals can distort a crystal far more than it really does."], "caution": "The crystal's structure or ground state is in some doubt; see the notes after the results.", "values": {"mean_charges_e": {"Ga": 1.95, "V": 2.05, "O": -1.26}, "charges_of_unlike_sites_e": {"V1": 1.98, "V2": 2.21, "V3": 1.97, "O1": -1.23, "O2": -1.26, "O3": -1.23, "O4": -1.31}, "mean_basin_volumes_Å3": {"Ga": 8.7, "V": 7.5, "O": 12.5}}, "structure": {"cell": {"a": 5.902, "b": 11.497, "c": 8.255, "beta": 90.3}, "sites": [["Ga", "8f", 0.2472, 0.129, 0.3867], ["V", "4c", 0.25, 0.25, 0], ["V", "4e", 0, 0.3897, 0.25], ["V", "4e", 0, 0.8833, 0.25], ["O", "8f", 0.002, 0.3659, 0.4753], ["O", "8f", 0.0062, 0.1333, 0.9864], ["O", "8f", 0.24, 0.4974, 0.2397], ["O", "8f", 0.2488, 0.2582, 0.2464]], "relaxed_in": "r²SCAN+U (U = 1 eV on V)", "starting_structure": "a calculated one from the Alexandria database"}, "ground_state": {"method": "r²SCAN+U", "program": "our DFT code", "energy_above_hull_meV_per_atom": 27, "magnetic_order": "ferrimagnetic", "kind_of_order_is_decided_in_this_method": false}, "notes_on_the_results": {"notes": ["The remaining notes are on the crystal's structure and ground state.", "The crystal's relaxation began in space group Cmce with 26 atoms in the primitive cell, and didn't keep that symmetry.", "The magnetic order is undecided, since the lowest states are too close to rank with confidence.", "The gap depends on the order: in r²SCAN+U and on the same k-points, another state, with opposed spins and no net moment, has a gap that is 0.11 eV wider.", "Against the structure on which the magnetic orders were first compared, the lowest one's relaxation shifts atoms by up to 0.07 Å."]}, "run_times": {"this_property": ["Our DFT code, r²SCAN+U single point with Bader charges (26 atoms, 160 k-points, spin-polarised): 67 s on 16 vCPUs (AMD EPYC)."]}}